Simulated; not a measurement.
{"formula": "Hf(H2PO4)(PO4)·2H2O", "space_group": "P2_1", "property": "Pockels effect", "method": {"name": "r²SCAN perturbation theory for χ⁽²⁾, the Raman tensors and the Born charges, and r²SCAN+rVV10 finite displacements for the vibrations at Γ, in a clamped cell at 0 K and at low optical frequency", "program": "The DFT code, with our own scripts for combining those by Veithen, Gonze and Ghosez's formula", "known_error": "In our tests on ten bulk crystals with gaps over 1.5 eV in r²SCAN, a main entry was typically 16% from the measured one and 0.6 to 1.3 times it, but three or four times off against films of AlN and GaN, and other entries were rougher."}, "notes": ["r is in Voigt's notation, with x along a, y along b and z normal to both. Symmetry gives the entries that aren't listed, and all change sign in the inverted crystal.", "Each largest value is over all polarisations of the light and directions of the field. The field's sense, which isn't given, is the one that makes r positive, and its parts' signs follow that.", "A field E changes the refractive index n by −n³rE/2.", "The groups that contain hydrogen are held in one orientation here. In a real crystal such groups often turn or are disordered, which can average their share of the effect away.", "The electrons' and the ions' parts are given for the six largest entries only.", "The values leave out spin–orbit coupling.", "The remaining notes are on the crystal's structure and ground state.", "The gap in r²SCAN+rVV10 is typically 20 to 30% too narrow, by our tests."], "caution": "Some of these results are doubtful; see the notes after them.", "structure": {"cell": {"a": 5.355, "b": 6.568, "c": 12.217, "beta": 100.97}, "sites": [["Hf", "2a", 0.1819, -0.0028, 0.3701], ["H", "2a", -0.0567, 0.1453, 0.9717], ["H", "2a", 0.0057, 0.0756, 0.0953], ["H", "2a", 0.1091, 0.4045, 0.1289], ["H", "2a", 0.168, 0.5719, 0.2223], ["H", "2a", 0.3554, 0.074, 0.0399], ["H", "2a", 0.5158, 0.9059, 0.8141], ["P", "2a", 0.2453, 0.4961, 0.4421], ["P", "2a", 0.3802, 0.5879, 0.8069], ["O", "2a", 0.0827, 0.5003, 0.5322], ["O", "2a", 0.1129, 0.5022, 0.7727], ["O", "2a", 0.0661, 0.1637, 0.0418], ["O", "2a", 0.1855, 0.6821, 0.3651], ["O", "2a", 0.186, 0.3077, 0.3689], ["O", "2a", 0.2131, 0.5244, 0.1529], ["O", "2a", 0.3548, 0.8238, 0.7952], ["O", "2a", 0.4655, 0.5287, 0.9324], ["O", "2a", 0.4298, 0.0042, 0.259], ["O", "2a", 0.4733, -0.0029, 0.5027]], "relaxed_in": "r²SCAN+rVV10", "starting_structure": "a calculated one from the Materials Project"}, "values": {"largest_r_pm_per_V": 0.81, "largest_n3r_pm_per_V": 3.16, "largest_n3r_over_the_permittivity_along_the_field_pm_per_V": 0.46, "of_the_largest_r": {"light_polarised": "at θ = 50° from z and φ = 180° from x", "field": "along b", "electrons_part_pm_per_V": 0.05, "ions_part_pm_per_V": 0.76, "clamped_permittivity_along_the_field": 6.85, "vibrations_that_give_most": [{"frequency_cm-1": 233, "part_pm_per_V": -0.26, "kinetic_energy": "75% on O, 11% on Hf and 10% on P"}]}, "r_pm_per_V": {"r43": -0.73, "r22": 0.69, "r52": 0.47, "r12": -0.41, "r32": -0.24, "r61": -0.24, "r63": 0.21, "r41": 0.0}, "electrons_parts_pm_per_V": {"r43": 0.04, "r22": 0.18, "r52": 0.01, "r12": -0.08, "r32": 0.04, "r61": -0.08}, "ions_parts_pm_per_V": {"r43": -0.77, "r22": 0.51, "r52": 0.46, "r12": -0.33, "r32": -0.27, "r61": -0.15}, "refractive_indices_for_light_polarised": {"along z": 1.547, "along b": 1.556, "along a": 1.599}}, "ground_state": {"method": "r²SCAN+rVV10", "program": "dft", "energy_above_hull_meV_per_atom": 12, "magnetic_order": "none"}, "notes_on_the_results": {"notes": ["The electrons' response keeps r²SCAN's own gap, which is about 6.1 eV on its k-mesh, though a mesh can miss the band edges. The cell is clamped, as above its acoustic resonances, so the part that a piezoelectric strain adds is left out.", "With the force constants stiffer by an assumed error of 0.06 eV/Å², the largest r would be about 0.72 pm/V. With them as much softer, it could change far more.", "The product n³r is largest for about the same light and field as r.", "The ratio of n³r to the clamped permittivity along the field is largest for about the same light and field as r."]}, "run_times": {"this_property": ["r²SCAN DFPT Raman tensors and χ⁽²⁾ with their ground state (38 atoms, 18 k-points, 40-point k-mesh for the density and further k-points of its own for the field's response): 3.2 min on 16 vCPUs (Intel Xeon).", "r²SCAN+rVV10 finite-difference Γ-point phonons with their ground state (38 atoms, 24 k-points): 18 min on 16 vCPUs (Intel Xeon).", "r²SCAN DFPT permittivity and Born charges with their ground state (38 atoms, 24 k-points, further k-points of its own for the field's response): 56 s on 16 vCPUs (Intel Xeon).", "Together these used 5.9 vCPU-hours."]}}